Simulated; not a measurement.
{"formula": "Cu2Au2Si", "space_group": "Fmm2", "property": "Bader charges", "method": {"name": "r²SCAN, with Bader's analysis of the density", "program": "our DFT code", "known_error": "In our tests on over 100 crystals, our DFT code's and VASP's mean charges of an element differed by 0.01 e in the median, and by about 0.3 e at most, in perchlorates, where our DFT code's match a calculation with all the electrons."}, "notes": ["A Bader charge is not an oxidation state: in a salt it's usually smaller, and in an alloy it also counts how the atoms share the space.", "Our own script averages the atoms' charges, and gives any maximum of the density on a bond between two like atoms of a non-metal or metalloid to those atoms.", "Electrons between the atoms, as in an electride, count as an atom's unless the density has a maximum there.", "The values leave out spin–orbit coupling."], "structure": {"cell": {"a": 7.191, "b": 7.678, "c": 5.58}, "sites": [["Cu", "8d", 0.1959, 0, 0], ["Au", "8c", 0, 0.197, 0.318], ["Si", "4a", 0, 0, 0.6671]], "relaxed_in": "r²SCAN", "starting_structure": "a calculated one from the Alexandria database"}, "values": {"mean_charges_e": {"Cu": 0.2, "Au": -0.48, "Si": 0.56}, "mean_basin_volumes_Å3": {"Cu": 12.4, "Au": 20.4, "Si": 11.4}}, "ground_state": {"method": "r²SCAN", "program": "our DFT code", "energy_above_hull_meV_per_atom": 58, "magnetic_order": "none"}, "run_times": {"this_property": ["Our DFT code, r²SCAN single point with Bader charges (5 atoms, 11×11×11 k-mesh): 28 s on 4 vCPUs (AMD EPYC)."]}}